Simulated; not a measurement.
{"formula": "RbTlAgCl6", "space_group": "C2", "property": "magnetic ground state among collinear orders", "method": {"name": "r²SCAN+rVV10", "program": "dft", "known_error": "On insulators without a U in our tests, it told rightly whether a magnet has a net moment or is an antiferromagnet in 124 of 135, missed measured ordered moments by 0.4 μB on average, and gave an order to 9 of 22 that really have none. Its competing phases and elements may have used any of our builds. Put on one zero, their energies agreed within 0.13 meV per atom in nine of ten, but about one magnetic run in fifty ended in another state."}, "notes": ["The moments are spins alone, and a site's is that within a sphere whose radius is about 0.4 of its atom's shortest bond.", "A label such as Cl1 counts that element's sites, in the structure's order.", "The values with spin–orbit coupling rest on a further run, with no atom moved and the spins started along c. All the others leave it out.", "Without a U, the gap in r²SCAN+rVV10 of a compound with moments on an open d shell can be several times too narrow."], "caution": "Some of these results are doubtful; see the notes after them.", "structure": {"cell": {"a": 7.091, "b": 11.096, "c": 7.06, "beta": 95.12}, "sites": [["Rb", "2a", 0, 0, 0], ["Tl", "2b", 0, 0.3389, 0.5], ["Ag", "2b", 0, 0.6866, 0.5], ["Cl", "4c", 0.1228, 0.5247, 0.7138], ["Cl", "4c", 0.1805, 0.2069, 0.7409], ["Cl", "4c", 0.1889, 0.8388, 0.6889]], "relaxed_in": "r²SCAN+rVV10", "starting_structure": "a calculated one from the Alexandria database"}, "values": {"magnetic_order": "antiferromagnetic", "kind_of_order_is_decided_in_this_method": false, "net_moment_μB_per_formula_unit": 0.0, "site_moments_μB": {"Ag": [0.4, -0.4], "Cl1": [0.13, -0.13], "Cl3": [0.12, -0.12]}, "with_spin_orbit": {"sizes_of_spin_moments_μB": {"Ag": 0.4}}, "without_it_on_the_same_k_points": {"sizes_of_spin_moments_μB": {"Ag": 0.4}}, "list_of_orders": [{"order": "the ground state's order (spins opposed in half of the Ag–Ag pairs at 6.58 Å and all at 7.06 Å)", "energy_meV_per_magnetic_atom": -0.5}, {"order": "spins opposed in half of the Ag–Ag pairs at 6.58 Å and none at 7.06 Å", "energy_meV_per_magnetic_atom": -0.4}, {"order": "spins opposed in all of the Ag–Ag pairs at 6.58 Å and all at 7.06 Å", "energy_meV_per_magnetic_atom": -0.4}, {"order": "spins opposed in none of the Ag–Ag pairs at 6.58 Å and all at 7.06 Å", "energy_meV_per_magnetic_atom": -0.3}, {"order": "parallel spins", "energy_meV_per_magnetic_atom": 0}]}, "ground_state": {"method": "r²SCAN+rVV10", "program": "dft", "energy_above_hull_meV_per_atom": 54}, "notes_on_the_results": {"notes": ["By their coarse meshes of k-points, the list's energies can be several meV off.", "The lowest orders that were compared lie within 1 meV per magnetic atom of each other, so in this method the crystal would order only below about 10 K, if at all, unless other pairs of spins couple more strongly.", "The magnetic order is undecided, since the lowest states are too close to rank with confidence. One of them has a net moment of 1.0 μB per formula unit, and the values are for another. Spins are opposed in half of the Ag–Ag pairs at 6.58 Å and in all at 7.06 Å. The spins form alternating (1 1 −1) layers, 4.7 Å apart. With its spins parallel, the net moment is 1.00 μB per formula unit, which counts the spin outside the spheres too.", "This is the lowest state found from seven collinear starts. The list's distances and energies, per Ag, are from rougher runs with fewer k-points, on the structure relaxed from parallel spins. With the full k-points, and relaxed only where that promised a gain, this state lies 0.5 meV per Ag below parallel spins. Relaxing this order promised next to no gain, so its structure is the one to which the parallel start relaxed. The gap depends on the order: in r²SCAN+rVV10 and on the same k-points, another state, with a net moment of 1.0 μB per formula unit, has a gap that is 0.09 eV narrower. The list leaves out further states, from −0.3 up."]}}